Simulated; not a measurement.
{"formula": "Ba3Mg7Pt4", "space_group": "C2/m", "property": "Bader charges", "method": {"name": "r²SCAN, with Bader's analysis of the density", "program": "our DFT code", "known_error": "In our tests on over 100 crystals, our DFT code's and VASP's mean charges of an element differed by 0.01 e in the median, and by about 0.3 e at most, in perchlorates, where our DFT code's match a calculation with all the electrons."}, "notes": ["Sites are numbered by element in the order of the structure's list, and are given only where an element's atoms differ by 0.05 e or more.", "A Bader charge is not an oxidation state: in a salt it's usually smaller, and in an alloy it also counts how the atoms share the space.", "Our own script averages the atoms' charges, and gives any maximum of the density on a bond between two like atoms of a non-metal or metalloid to those atoms.", "Electrons between the atoms, as in an electride, count as an atom's unless the density has a maximum there.", "The values leave out spin–orbit coupling."], "values": {"mean_charges_e": {"Ba": 1.12, "Mg": 1.25, "Pt": -3.02}, "charges_of_unlike_sites_e": {"Ba1": 1.25, "Ba2": 1.05, "Mg1": 0.89, "Mg2": 1.29, "Mg3": 1.37, "Mg4": 1.27, "Pt1": -3.22, "Pt2": -2.82}, "mean_basin_volumes_Å3": {"Ba": 27.2, "Mg": 10.5, "Pt": 46.5}}, "structure": {"cell": {"a": 17.226, "b": 4.463, "c": 10.949, "beta": 125.82}, "sites": [["Ba", "2a", 0, 0, 0], ["Ba", "4i", 0.3026, 0, 0.2906], ["Mg", "2c", 0, 0, 0.5], ["Mg", "4i", 0.1695, 0, 0.4267], ["Mg", "4i", 0.3159, 0, 0.9916], ["Mg", "4i", 0.4901, 0, 0.7119], ["Pt", "4i", 0.1076, 0, 0.8163], ["Pt", "4i", 0.3362, 0, 0.7187]], "relaxed_in": "r²SCAN", "starting_structure": "a calculated one from the Alexandria database"}, "ground_state": {"method": "r²SCAN", "program": "our DFT code", "energy_above_hull_meV_per_atom": 65, "magnetic_order": "none"}, "run_times": {"this_property": ["Our DFT code, r²SCAN single point with Bader charges (14 atoms, 288 k-points): 21 s on 16 vCPUs (AMD EPYC)."]}}